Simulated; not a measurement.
{"film": "amorphous Ga–Zn oxide (Ga:Zn = 1:1)", "defect": "an oxygen vacancy", "method": "Plane-wave PAW DFT in VASP 6.6.1, with the potentials In_d, Ga_d_GW, Zn, O and H, at 450 eV, in a periodic amorphous cell of about 72 metal atoms, made self-consistent at the one k-point (¼, ¼, ¼). Each run begins with a rough one in PBEsol, which in a charged cell gives a BRMIX warning, as it starts from neutral atoms. Every run is a single point at a structure that r²SCAN relaxed in our DFT code, in a cell that a learned potential had quenched. A defect's structure is a minimum from a search about one site. It needn't be the lowest there, nor its charge the stable one. The cell has one defect for about 100 O, and a uniform background cancels any charge. Its O are matched to the perfect film's by the least movement, which also names any vacant site, and a distance from the defect is from the nearest of that site and its H. r²SCAN and LAK are meta-GGAs, and HSE06 is a screened hybrid. A hyperfine coupling, as ESR or ENDOR sees it, is between the cell's one unpaired electron and a nucleus, with the atoms at rest, scalar relativity and no spin–orbit coupling. It has an isotropic (Fermi contact) part and a dipolar one, and its principal values include both. The core's polarisation is included for O, and left out for the metals. The nuclear g-factors are 5.586 for ¹H, −0.758 for ¹⁷O, 1.231 for ¹¹⁵In, 1.344 for ⁶⁹Ga and 0.350 for ⁶⁷Zn, from PySCF's table. An atom's spin is that within its own sphere, so the atoms' spins add up to less than one, and H's small sphere holds only about 37% of a neutral H atom's. The spread is the share of the atoms over which the spin lies, by the participation ratio of their spins' sizes. The pattern's standard deviation is that in field of all the ESR lines together, resolved splittings included, from the couplings of all the cell's In, Ga and H, taken as those isotopes, over all directions, at a g of 2 and in a much greater field. It isn't one line's width, and where one nucleus gives most of it, ESR may see separate lines. In, Ga and Zn count as bonded to O within 2.65, 2.35 and 2.5 Å, and to H within 2.45, 2.2 and 2.25, and H to O within 1.3.", "film's_making": "The film is modelled by 8 cubic, periodic and stoichiometric cells of 162 atoms, with no surface and no hydrogen of their own. A learned potential cooled each from a melt, at 10 K/ps from 1,900 to 700 K, at no pressure. r²SCAN relaxed the cells to zero pressure, though a cube keeps a shear stress of about 1 GPa, and aged them: it put a vacancy (neutral, and +2) or a proton at each O, or a hydride beside each metal atom, relaxed, undid that and relaxed again, and kept any form that was over 0.04 eV lower with no O–O or metal–metal bond. A wider search can still find lower ones. A sputtered or ALD film isn't made so, and its structure may differ.", "known_errors": "Such a form is almost never the stable one, and many sites have none. Of about 2,100, 99% lay over the mean of the two neighbouring charges in HSE06, and a neutral H atom by 1.7 to 3.2 eV. In eight small radicals in r²SCAN, each element's largest principal values were on average within 3% of those of PySCF with all electrons. In another, whose spin lies in a p orbital of O, r²SCAN's isotropic part there was 50% too large, and HSE06's 4%. At a Zn with spin in its d shell, the core's term that is left out can exceed the isotropic coupling. In six defects' cells in r²SCAN, four k-points moved the largest isotropic coupling by at most 3%, though in three the gap closed, so a larger cell, which wasn't tried, might not hold the electron so. LAK's and HSE06's values are at r²SCAN's structure, and would differ at their own. No second code has repeated a film.", "lab_check": "Against the largest principal values at ten nuclei, of interstitial Zn in ZnSe, H in CaF₂, muonium in MgO and the radicals ZnH, GaO and InO, HSE06's median miss was 5%, with eight within 30%, which passes our bars of 15% and three quarters. r²SCAN's was 5%, and LAK's 6%. But the only Ga and In among them, in GaO and InO, were 46 and 68% too small in HSE06, 30 and 44% in r²SCAN, and 10 and 12% in LAK. We found no measured coupling of a vacancy, or in a film.", "series": "Hyperfine couplings: oxygen vacancies in amorphous Ga–Zn oxide (Ga:Zn = 1:1)", "cell": {"name": "cell 5, site 79", "atoms_with_no_defect": "Ga36 Zn36 O90", "side_Å": 12.7, "film's_density_g/cm³": 5.17}, "charge": "+1", "metals_about_the_vacant_site_in_the_perfect_film": "Ga3", "atoms_within_4_Å_of_the_defect_or_described_below,_by_their_numbers_in_this_cell,_xyz_in_Å": "the vacant site: 0.00 0.00 0.00; Ga 15: 0.83 -0.99 -1.37; Ga 10: 1.13 2.00 0.34; O 93: 0.85 1.08 2.20; O 125: 0.85 2.01 -1.48; O 140: -2.03 1.69 -1.07; Zn 61: -0.73 1.33 -2.41; O 159: 2.63 -0.47 -1.41; Ga 32: -2.97 0.61 0.03; O 124: 0.04 -0.46 -3.02; O 81: 0.69 -2.83 -1.55; O 144: -2.75 1.00 1.75; Zn 64: 0.33 -0.48 3.36; O 115: 0.00 3.25 1.06; O 85: -3.26 -1.19 -0.47; O 129: 2.92 2.03 0.66; O 83: -2.47 -1.84 2.15; Zn 41: 3.73 -0.83 0.26; Ga 33: -0.05 2.70 2.81; Zn 44: 2.83 1.28 2.48; O 113: 2.98 -2.54 0.71; Ga 14: 3.32 0.28 -2.93; Ga 21: 1.27 3.59 -2.32", "electrons": "one more than O²⁻, OH⁻, H⁻ and H₂ need", "spin's_spread": {"r²SCAN": 0.026, "LAK": 0.027, "HSE06": 0.022}, "atom_with_the_most_spin_in_its_sphere": {"r²SCAN": "Ga 15", "LAK": "Ga 15", "HSE06": "Ga 15"}, "nuclei,_which_are_any_H_and_the_atoms_with_the_most_spin_or_contact_density": [{"nucleus": "⁶⁹Ga of atom 15", "neighbours": "O at 1.85, 1.87 and 1.90 Å; nearest metal Zn at 2.98 Å", "from_the_defect_Å": 1.88, "in_the_perfect_film": "O at 1.82, 1.84, 1.86 and 1.88 Å; nearest metal Zn at 3.00 Å", "moved_from_there_Å": 0.1, "spin_in_s,_p_and_d": {"r²SCAN": "0.143 0.117 0.003", "LAK": "0.146 0.112 0.001", "HSE06": "0.150 0.119 0.006"}, "isotropic_coupling_MHz": {"r²SCAN": 2802, "LAK": 2885, "HSE06": 2891}, "principal_values_MHz": {"r²SCAN": [2728, 2729, 2950], "LAK": [2808, 2809, 3039], "HSE06": [2814, 2815, 3044]}}, {"nucleus": "¹⁷O of atom 159", "neighbours_(and_how_many_O_each_metal_has)": "Ga at 1.83 Å (4 O), Ga at 1.87 Å (3 O), Zn at 2.04 Å (4 O)", "from_the_defect_Å": 3.02, "in_the_perfect_film": "Ga at 1.83 Å (4 O), Ga at 1.84 Å (4 O), Zn at 2.05 Å (4 O)", "moved_from_there_Å": 0.09, "spin_in_s,_p_and_d": {"r²SCAN": "0.009 0.050 0.000", "LAK": "0.009 0.053 0.000", "HSE06": "0.010 0.048 0.000"}, "isotropic_coupling_MHz": {"r²SCAN": -83, "LAK": -83, "HSE06": -85}, "principal_values_MHz": {"r²SCAN": [-73, -73, -104], "LAK": [-73, -74, -103], "HSE06": [-75, -75, -106]}}, {"nucleus": "¹⁷O of atom 81", "neighbours_(and_how_many_O_each_metal_has)": "Ga at 1.85 Å (3 O), Zn at 1.88 Å (3 O), Zn at 1.92 Å (4 O)", "from_the_defect_Å": 3.3, "in_the_perfect_film": "Ga at 1.82 Å (4 O), Zn at 1.88 Å (3 O), Zn at 1.92 Å (4 O)", "moved_from_there_Å": 0.21, "spin_in_s,_p_and_d": {"r²SCAN": "0.007 0.051 0.000", "LAK": "0.007 0.057 0.000", "HSE06": "0.007 0.048 0.000"}, "isotropic_coupling_MHz": {"r²SCAN": -61.1, "LAK": -62.0, "HSE06": -60.1}, "principal_values_MHz": {"r²SCAN": [-50.5, -50.7, -82.2], "LAK": [-51.2, -51.5, -83.4], "HSE06": [-49.6, -50.0, -80.5]}}, {"nucleus": "⁶⁹Ga of atom 14", "neighbours": "O at 1.81, 1.83, 1.86 and 1.88 Å; nearest metal Ga at 3.00 Å", "from_the_defect_Å": 4.43, "in_the_perfect_film": "O at 1.81, 1.83, 1.86 and 1.87 Å; nearest metal Ga at 3.08 Å", "moved_from_there_Å": 0.03, "spin_in_s,_p_and_d": {"r²SCAN": "0.005 0.004 0.001", "LAK": "0.005 0.004 0.001", "HSE06": "0.005 0.004 0.001"}, "isotropic_coupling_MHz": {"r²SCAN": 105, "LAK": 96, "HSE06": 95}, "principal_values_MHz": {"r²SCAN": [102, 102, 111], "LAK": [93, 93, 102], "HSE06": [92, 93, 101]}}, {"nucleus": "⁶⁹Ga of atom 10", "neighbours": "O at 1.82, 1.83, 1.84 and 2.10 Å; nearest metal Ga at 2.83 Å", "from_the_defect_Å": 2.32, "in_the_perfect_film": "O at 1.87, 1.87, 1.88, 1.97 and 2.32 Å; nearest metal Ga at 2.91 Å", "moved_from_there_Å": 0.36, "spin_in_s,_p_and_d": {"r²SCAN": "0.003 0.004 0.002", "LAK": "0.002 0.002 0.002", "HSE06": "0.003 0.004 0.003"}, "isotropic_coupling_MHz": {"r²SCAN": 65.6, "LAK": 48.1, "HSE06": 59.9}, "principal_values_MHz": {"r²SCAN": [61.4, 61.5, 73.9], "LAK": [44.2, 44.5, 55.7], "HSE06": [55.3, 55.5, 68.7]}}, {"nucleus": "⁶⁹Ga of atom 21", "neighbours": "O at 1.84, 1.85, 1.87 and 1.87 Å; nearest metal Ga at 2.89 Å", "from_the_defect_Å": 4.46, "in_the_perfect_film": "O at 1.81, 1.84, 1.87 and 1.88 Å; nearest metal Ga at 2.89 Å", "moved_from_there_Å": 0.1, "spin_in_s,_p_and_d": {"r²SCAN": "0.003 0.003 0.001", "LAK": "0.003 0.003 0.001", "HSE06": "0.003 0.003 0.000"}, "isotropic_coupling_MHz": {"r²SCAN": 66.2, "LAK": 63.4, "HSE06": 59.6}, "principal_values_MHz": {"r²SCAN": [63.9, 64.0, 70.8], "LAK": [60.9, 60.9, 68.4], "HSE06": [57.3, 57.4, 64.1]}}], "ESR_pattern's_standard_deviation_mT": {"whole": {"r²SCAN": 112.2, "LAK": 115.4, "HSE06": 115.7}, "without_the_nucleus_that_adds_most": {"r²SCAN": 5.7, "LAK": 5.1, "HSE06": 5.2}}, "run_times": ["r²SCAN single point with spin, and hyperfine couplings, in VASP (161 atoms): 1,536 s on 16 vCPUs (Intel Xeon).", "LAK single point with spin, and hyperfine couplings, in VASP (161 atoms): 1,482 s on 16 vCPUs (AMD EPYC).", "HSE06 single point with spin, and hyperfine couplings, in VASP (161 atoms): 3,069 s on 32 vCPUs (Intel Xeon)."]}